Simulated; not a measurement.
{"conductor": "TiSi2 (C54)", "space_group": "Fddd (70)", "shape": "a free-standing (010) film with both faces ending in Si that, as cut, lies 0.72 Å above the next layer, of Ti", "atoms_in_the_bare_cut's_repeat": "Ti6Si12", "cover_on_the_upper_face": "Cl", "nominal_thickness_nm_at_r²SCAN's_lattice": 1.24, "series": ["The (010) films of TiSi2 (C54) with both faces ending in Si that, as cut, lies 0.72 Å above the next layer, of Ti, with Cl on the upper face", "Covers on the 1.24 nm (010) film of TiSi2 (C54) with both faces ending in Si that, as cut, lies 0.72 Å above the next layer, of Ti"], "about": "The ballistic conductance counts the channels that are open along the current, with the atoms at rest. It's the most that this perfect periodic structure could pass, with ideal contacts, and isn't a resistivity: a real line conducts far less once it's longer than a mean free path, and roughness can scatter its surface's states most.", "method": "Plane-wave PAW DFT in VASP, in r²SCAN, PBEsol and RPBE, at 450 eV, with the datasets Si, Cl and Ti_pv, about 13 Å of vacuum and no dipole correction. The structure is r²SCAN's, and in PBEsol and RPBE it's scaled evenly to that method's own bulk volume, without being relaxed again. The self-consistent run, which gives the work function, has a Gaussian smearing of 0.06 eV, and k-points that span 60 Å or more. In its fixed potential we took the bands and their slopes at 240 k-points in r²SCAN. Our own script then continued each level linearly across its cell of that mesh, found the chemical potential at 300 K, and averaged the number of open channels over the electrons' energies. The bulk's values are calculated likewise, along the same direction. The nominal thickness is that of a layer that holds the conductor's atoms at the bulk's mean volume for an atom. The adsorption energy is over the bare film and half of a molecule of Cl2, at 0 K and with no zero-point energy, so a negative one binds. 1 fΩ m² is 10⁻¹⁵ Ω m², and one quantum is 77.5 µS.", "structure_found_by": "It's a flat cut through the crystal. It keeps r²SCAN's bulk lattice along its plane, in the shortest repeat. PBEsol relaxed all its atoms, both as cut and from a shaken start with no symmetry. The shaken one ended 0.040 eV lower, and r²SCAN then relaxed that. Longer repeats and other packings weren't searched, so it needn't be the lowest form, and a real film might reconstruct or break up. One Cl atom in each repeat was then set on the upper face at 6 places in turn, and the whole film was shaken and relaxed in PBEsol. Those ended up to 0.00 eV apart, and r²SCAN relaxed the lowest, in any symmetry that it nearly had and that cost it no energy. Other coverages, other orders and starts beneath the face weren't tried. The cover has one atom in each repeat of the bare film, or 4.9 per nm². It's perfectly ordered, so it changes the bands but scatters nothing. Its atoms lie 4.8 Å apart, in rows that are 4.3 Å apart and run at 0° to [100] and 61° to [10-1]. r²SCAN's relaxation has 0.1 eV of smearing, and k-points that span 40 Å or more. With those it also tried a start with parallel moments and one with mixed signs. No moment of 0.1 μB stayed that lowers the cell by 3 meV, so the final runs start with no spin.", "tests": "Our sums gave free electrons' exact conductance within 1% in one, two and three dimensions, but they can miscount at a node or a small gap, usually upwards, unless the mesh there is very fine. Several metals' bulk conductances are within about 1% of those that a second code, our DFT code, gave by another method, and CoSi's and CuAl2's within 3%. A finer mesh moved most tested bulks' by at most about 1%. In seven films, of Cu, Ru, Mo, NiAl, MoP, CoSi and NbAs, a cutoff of 600 eV, 5 Å more vacuum, denser k-points or a finer mesh for the bands moved r²SCAN's conductance by at most 1.1%, its excess energy by 0.4% and its work function by 0.03 eV (0.7%). ", "lab_check": "The conductance hasn't been checked against measurements. The work functions missed our check, on 24 clean faces of ten elements, in films of 1.5 nm or more, against Derry, Kern and Worth's recommended values (as arXiv:1902.07811 quotes them). On average r²SCAN's were 0.28 eV (5.9%) off, PBEsol's 0.20 eV (4.2%) and RPBE's 0.41 eV (8.7%), mostly too low, where our mark was 5%. Their changes between faces were 38 to 43% off, against a mark of 35%, though about 89% had the right sign.", "results": {"r²SCAN": {"ballistic_conductance_along": {"[100]": {"in_quanta_of_2e2_over_h_per_nm_of_width": 7.19, "per_area_of_the_cross_section_per_fOhm_m2": 0.451, "the_bulk's_per_fOhm_m2": 0.669, "over_the_bulk's": 0.674, "over_the_bare_film's": 0.779, "quanta_with_the_chemical_potential_shifted_by_eV": {"-0.2": 8.24, "-0.1": 7.93, "+0.1": 6.29, "+0.2": 6.05}, "conductivity_over_the_bulk's_if_all_states_had_one_lifetime": 0.463}, "[10-1]": {"in_quanta_of_2e2_over_h_per_nm_of_width": 5.65, "per_area_of_the_cross_section_per_fOhm_m2": 0.355, "the_bulk's_per_fOhm_m2": 0.583, "over_the_bulk's": 0.609, "over_the_bare_film's": 0.768, "quanta_with_the_chemical_potential_shifted_by_eV": {"-0.2": 6.25, "-0.1": 5.96, "+0.1": 5.21, "+0.2": 5.02}, "conductivity_over_the_bulk's_if_all_states_had_one_lifetime": 0.4}}, "density_of_states_at_the_chemical_potential_per_eV_and_atom_of_the_conductor": 0.369, "the_bulk's_density_of_states": 0.356, "mean_of_the_two_faces'_work_functions_eV": 4.78, "adsorption_energy_eV_per_atom": -2.53}, "PBEsol": {"lengths_scaled_by": 0.9958, "ballistic_conductance_along": {"[100]": {"in_quanta_of_2e2_over_h_per_nm_of_width": 7.34, "per_area_of_the_cross_section_per_fOhm_m2": 0.462, "the_bulk's_per_fOhm_m2": 0.672, "over_the_bulk's": 0.688, "over_the_bare_film's": 0.783, "quanta_with_the_chemical_potential_shifted_by_eV": {"-0.2": 8.39, "-0.1": 7.99, "+0.1": 6.33, "+0.2": 6.2}, "conductivity_over_the_bulk's_if_all_states_had_one_lifetime": 0.459}, "[10-1]": {"in_quanta_of_2e2_over_h_per_nm_of_width": 5.71, "per_area_of_the_cross_section_per_fOhm_m2": 0.36, "the_bulk's_per_fOhm_m2": 0.586, "over_the_bulk's": 0.615, "over_the_bare_film's": 0.781, "quanta_with_the_chemical_potential_shifted_by_eV": {"-0.2": 6.41, "-0.1": 5.9, "+0.1": 5.24, "+0.2": 5.12}, "conductivity_over_the_bulk's_if_all_states_had_one_lifetime": 0.389}}, "density_of_states_at_the_chemical_potential_per_eV_and_atom_of_the_conductor": 0.413, "the_bulk's_density_of_states": 0.38, "mean_of_the_two_faces'_work_functions_eV": 4.74, "adsorption_energy_eV_per_atom": -2.44}, "RPBE": {"lengths_scaled_by": 1.0101, "ballistic_conductance_along": {"[100]": {"in_quanta_of_2e2_over_h_per_nm_of_width": 7.23, "per_area_of_the_cross_section_per_fOhm_m2": 0.449, "the_bulk's_per_fOhm_m2": 0.661, "over_the_bulk's": 0.679, "over_the_bare_film's": 0.784, "quanta_with_the_chemical_potential_shifted_by_eV": {"-0.2": 8.35, "-0.1": 7.91, "+0.1": 6.25, "+0.2": 6.08}, "conductivity_over_the_bulk's_if_all_states_had_one_lifetime": 0.459}, "[10-1]": {"in_quanta_of_2e2_over_h_per_nm_of_width": 5.63, "per_area_of_the_cross_section_per_fOhm_m2": 0.35, "the_bulk's_per_fOhm_m2": 0.576, "over_the_bulk's": 0.608, "over_the_bare_film's": 0.767, "quanta_with_the_chemical_potential_shifted_by_eV": {"-0.2": 6.41, "-0.1": 5.89, "+0.1": 5.14, "+0.2": 5.0}, "conductivity_over_the_bulk's_if_all_states_had_one_lifetime": 0.393}}, "density_of_states_at_the_chemical_potential_per_eV_and_atom_of_the_conductor": 0.42, "the_bulk's_density_of_states": 0.397, "mean_of_the_two_faces'_work_functions_eV": 4.65, "adsorption_energy_eV_per_atom": -2.14}}, "agreement_on_the_conductance_per_area": {"[100]": {"range_across_methods_as_percent_of_their_mean": 3, "it_is": "below the bulk's in every method"}, "[10-1]": {"range_across_methods_as_percent_of_their_mean": 3, "it_is": "below the bulk's in every method"}}, "inside_the_film": {"about": "In r²SCAN. The shares of the conductance along [100] weigh each state by its projections on the atoms' spheres, which favour d orbitals.", "layers": 18, "spacings_of_the_top_layers_in_the_bulk_and_here_A": [[0.72, 0.553], [0.72, 0.862], [0.617, 0.502]], "the_cover": {"atoms_per_nm2": 4.9, "height_over_the_conductor's_highest_atom_A": 1.6, "bonds_within_1.25_times_its_shortest_A": {"Ti": [2.36], "Si": [2.49]}, "percent_of_the_conductance": 1.1}, "percent_of_the_conductance_by_layer_from_the_top": [["Si", 1.5], ["Ti", 12.5], ["Si", 1.1], ["Si", 1.2], ["Ti", 9.8], ["Si", 1.4], ["Si", 1.2], ["Ti", 11.5], ["Si", 1.4], ["Si", 1.4], ["Ti", 13.5], ["Si", 1.7], ["Si", 1.5], ["Ti", 13.9], ["Si", 1.5], ["Si", 1.8], ["Ti", 19.3], ["Si", 2.8]]}, "structure_in_r²SCAN": {"repeat_A": [[4.7813, 0.0, 0.0], [2.3906, 4.2622, 0.0]], "currents'_directions": {"[100]": [1.0, 0.0, 0.0], "[10-1]": [0.489, 0.872, 0.0]}, "atoms_A": [["Si", 0.253, 3.899, 7.697], ["Ti", -1.302, 2.011, 8.289], ["Si", 2.399, 4.218, 8.938], ["Si", 1.086, 2.116, 9.43], ["Ti", -0.086, 4.242, 10.327], ["Si", -1.26, 2.095, 11.023], ["Si", 2.319, 4.236, 11.601], ["Ti", 1.119, 2.112, 12.29], ["Si", -0.073, 4.244, 13.066], ["Si", -1.267, 2.111, 13.677], ["Ti", 2.311, 4.24, 14.432], ["Si", 1.118, 2.102, 15.102], ["Si", -0.063, 4.237, 15.703], ["Ti", -1.264, 2.121, 16.496], ["Si", 2.304, 4.225, 17.174], ["Si", 1.216, 2.148, 17.677], ["Ti", -0.112, 4.225, 18.539], ["Si", -0.482, 1.493, 19.092], ["Cl", 4.151, 3.398, 20.69]]}, "run_times": ["r²SCAN relaxation of a bulk crystal, in VASP, 2 runs (6 atoms): 101 to 345 s each on 16 vCPUs (AMD EPYC).", "r²SCAN bands of a bulk crystal, in VASP (6 atoms): 865 s on 32 vCPUs (AMD EPYC).", "PBEsol relaxation of a bulk crystal, in VASP, 2 runs (6 atoms): 52 to 232 s each on 16 vCPUs (AMD EPYC).", "PBEsol bands of a bulk crystal, in VASP (6 atoms): 338 s on 32 vCPUs (Intel Xeon).", "RPBE relaxation of a bulk crystal, in VASP, 2 runs (6 atoms): 48 to 154 s each on 16 vCPUs (AMD EPYC).", "RPBE bands of a bulk crystal, in VASP (6 atoms): 447 s on 32 vCPUs (AMD EPYC).", "PBEsol relaxation of a film, in VASP, 9 runs (18 to 19 atoms): 268 to 3,661 s each on 16 vCPUs (AMD EPYC, Intel Xeon).", "r²SCAN relaxation of a film, in VASP, 2 runs (18 to 19 atoms): 3,838 to 6,310 s each on 16 vCPUs (AMD EPYC, Intel Xeon).", "r²SCAN single point of a film, in VASP, 5 runs (18 to 19 atoms): 1,397 to 5,317 s each on 16 vCPUs (AMD EPYC, Intel Xeon).", "r²SCAN bands of a film, in VASP, 2 runs (18 to 19 atoms): 5,100 to 5,112 s each on 16 vCPUs (AMD EPYC).", "r²SCAN single point of a bulk crystal, in VASP (6 atoms): 340 s on 16 vCPUs (Intel Xeon).", "PBEsol bands of a film, in VASP, 2 runs (18 to 19 atoms): 1,753 to 2,049 s each on 16 vCPUs (AMD EPYC, Intel Xeon).", "PBEsol single point of a bulk crystal, in VASP (6 atoms): 124 s on 16 vCPUs (AMD EPYC).", "RPBE bands of a film, in VASP, 2 runs (18 to 19 atoms): 2,649 to 2,671 s each on 16 vCPUs (Intel Xeon).", "RPBE single point of a bulk crystal, in VASP (6 atoms): 113 s on 16 vCPUs (AMD EPYC).", "PBEsol relaxation of a film, in VASP, which ended unfinished, 4 runs (19 atoms): 3,411 to 5,537 s each on 16 vCPUs (AMD EPYC, Intel Xeon).", "r²SCAN relaxation of a molecule, in VASP, 2 runs (2 atoms): 20 to 36 s each on 16 vCPUs (Intel Xeon).", "r²SCAN single point of a molecule, in VASP (2 atoms): 18 s on 16 vCPUs (AMD EPYC).", "PBEsol single point of a film, in VASP (18 atoms): 768 s on 16 vCPUs (Intel Xeon).", "PBEsol relaxation of a molecule, in VASP, 2 runs (2 atoms): 10 to 11 s each on 16 vCPUs (Intel Xeon).", "PBEsol single point of a molecule, in VASP (2 atoms): 6 s on 16 vCPUs (Intel Xeon).", "RPBE single point of a film, in VASP (18 atoms): 1,046 s on 16 vCPUs (Intel Xeon).", "RPBE relaxation of a molecule, in VASP, 2 runs (2 atoms): 8 to 14 s each on 16 vCPUs (AMD EPYC).", "RPBE single point of a molecule, in VASP (2 atoms): 9 s on 16 vCPUs (AMD EPYC)."]}